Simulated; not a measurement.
{"formula": "BiAlBr6", "space_group": "P-1", "property": "Seebeck coefficient against doping and temperature", "of": {"carriers": "electrons"}, "method": {"name": "Boltzmann equation at a constant relaxation time, on r²SCAN's bands with spin–orbit coupling and without rVV10", "program": "The DFT code and BoltzTraP2 26.3.1", "known_error": "In our only tests with gaps over 1 eV in r²SCAN, on three oxides and TiCoSb, whose gaps reach 2.2 eV, it fell short of all 14 measured coefficients, typically by a third. Our checks add no k-points between the lines that a note describes, so a value can occasionally be off by several times what they show, above all where many bands cross near an edge, as in a supercell."}, "notes": ["Each mass is that of one parabolic band with as many electrons and the same conductivity or Seebeck coefficient.", "The values without an axis are for grains of all orientations side by side. In so low a symmetry the axes are the conductivity's principal ones, which are found anew at each doping and temperature.", "While one sign of carrier conducts, the coefficient depends on how the relaxation time changes with energy, and not on its length. The second set of values has scattering in proportion to the density of states, which in doped crystals missed measurements by more, nearly always falling short, and sometimes had the wrong sign.", "The highest power factor is sought among the dopings of 10¹⁷ to 10²¹ per cm³ that give the coefficient the carriers' own sign, and leave the Fermi level within 0.5 eV of the gap.", "Doping only moves the Fermi level in the static crystal's bands, which is crude at 10²¹ per cm³. Phonon drag and polarons are left out, and whether the crystal can be so doped or so heated isn't calculated.", "The remaining notes are on the crystal's structure and ground state.", "Without spin–orbit coupling, the gap in r²SCAN+rVV10 of a compound of Pb, Bi or Po can be far wider than the real one, as it is in PbTe and Bi₂Te₃.", "With spin–orbit coupling a gap in r²SCAN+rVV10 is usually too narrow, so it needn't be nearer the real one than the gap without."], "values": {"net_doping_per_cm3": [1e+18, 1e+19, 1e+20, 1e+21], "seebeck_coefficient_microvolt_per_K": {"300 K": [-607, -410, -217, -43], "600 K": [-666, -468, -269, -62], "900 K": [-685, -487, -287, -73]}, "seebeck_coefficient_with_scattering_by_density_of_states_microvolt_per_K": {"300 K": [-551, -354, -165, -12], "600 K": [-627, -429, -232, -35], "900 K": [-658, -460, -261, -52]}, "seebeck_coefficient_by_axis_microvolt_per_K": {"best conducting": {"300 K": [-606, -408, -216, -42], "600 K": [-664, -466, -268, -59], "900 K": [-683, -485, -285, -70]}, "second": {"300 K": [-611, -413, -221, -41], "600 K": [-668, -470, -271, -64], "900 K": [-687, -488, -289, -75]}, "third": {"300 K": [-606, -408, -215, -61], "600 K": [-673, -475, -277, -77], "900 K": [-695, -497, -298, -87]}}, "conductivity_over_relaxation_time_1e18_per_ohm_m_s": {"300 K": [0.013, 0.13, 1.3, 8.7], "600 K": [0.0094, 0.093, 0.9, 6.1], "900 K": [0.0066, 0.066, 0.64, 4.5]}, "conductivity_over_relaxation_time_by_axis_1e18_per_ohm_m_s": {"best conducting": {"300 K": [0.027, 0.27, 2.6, 17], "600 K": [0.018, 0.18, 1.8, 12], "900 K": [0.013, 0.13, 1.3, 8.6]}, "second": {"300 K": [0.0096, 0.096, 0.93, 6.4], "600 K": [0.0068, 0.068, 0.66, 4.5], "900 K": [0.0049, 0.049, 0.47, 3.3]}, "third": {"300 K": [0.0039, 0.039, 0.37, 2.5], "600 K": [0.0028, 0.028, 0.27, 1.9], "900 K": [0.0021, 0.021, 0.2, 1.5]}}, "fermi_level_above_the_conduction_band_bottom_eV": {"300 K": [-0.12, -0.06, 0.01, 0.12], "600 K": [-0.3, -0.18, -0.06, 0.1], "900 K": [-0.5, -0.32, -0.14, 0.08]}, "conductivity_mass_in_electron_masses": {"300 K": [2.1, 2.1, 2.2, 3.2], "600 K": [3.0, 3.0, 3.1, 4.6], "900 K": [4.2, 4.3, 4.4, 6.3]}, "seebeck_mass_in_electron_masses": {"300 K": [2.4, 2.4, 2.4, 1.5], "600 K": [1.9, 1.9, 1.8, 1.1], "900 K": [1.5, 1.5, 1.4, 0.84]}, "highest_power_factor_over_relaxation_time_1e10_W_per_m_K2_s": {"300 K": 6.6, "600 K": 7.6, "900 K": 6.4}, "doping_at_that_power_factor_per_cm3": {"300 K": 2e+20, "600 K": 2e+20, "900 K": 3e+20}, "seebeck_coefficient_at_that_power_factor_microvolt_per_K": {"300 K": -166, "600 K": -193, "900 K": -202}, "gap_of_these_bands_eV": 2.26}, "structure": {"cell": {"a": 7.604, "b": 7.715, "c": 9.662, "alpha": 103.99, "beta": 102.38, "gamma": 100.58}, "sites": [["Bi", "2i", 0.0196, 0.1968, 0.2075], ["Al", "2i", 0.2253, 0.3198, 0.6563], ["Br", "2i", 0.0869, 0.7588, 0.4597], ["Br", "2i", 0.2033, 0.9328, 0.0936], ["Br", "2i", 0.2102, 0.469, 0.1444], ["Br", "2i", 0.3194, 0.6314, 0.7926], ["Br", "2i", 0.3186, 0.1559, 0.8154], ["Br", "2i", 0.3672, 0.2589, 0.464]], "relaxed_in": "r²SCAN+rVV10", "starting_structure": "a measured one from the Crystallography Open Database"}, "ground_state": {"method": "r²SCAN+rVV10", "program": "dft", "energy_above_hull_meV_per_atom": 1, "magnetic_order": "none"}, "notes_on_the_results": {"notes": ["The bands have a gap of 2.26 eV, against a gap of 3.06 eV without spin–orbit coupling.", "Within 0.3 eV of their bottom, the conduction bands have minima at Γ (one valley).", "The sums count the calculated bands' states within 1.2 eV of the band edges, with BoltzTraP2's limit on the Fermi function's argument (fd._FD_XMAX) set to 60. For the second set, our script finds the mean squared velocity at each energy in bins of 0.005 meV, on up to eight randomly shifted k-meshes.", "BoltzTraP2 interpolated the bands from 436 k-points that symmetry leaves distinct, and misses further points near the edges by about 1 meV. The crystal's lattice planes lie up to 9.0 Å apart, so each k-point near a band edge was put on a line of 12 across the zone, at right angles to those planes. As a check, the sums were repeated with lines of half as many, and with a Fourier series that is smoother from one line to the next, each time with other random shifts. That changes the given tables of Seebeck coefficients and conductivities by 1% or less, with a coefficient's size taken as at least 86 μV/K and at most 500."]}, "run_times": {"this_property": ["r²SCAN single point (16 atoms, 18 k-points): 9 s on 4 vCPUs (AMD EPYC).", "r²SCAN single point (16 atoms, 96 k-points): 13 s on 16 vCPUs (AMD EPYC).", "r²SCAN single point with band energies (16 atoms, 18 k-points, bands at 106 k-points): 11 s on 16 vCPUs (AMD EPYC).", "r²SCAN single point with band energies (16 atoms, 18 k-points, bands at 7 k-points): 11 s on 4 vCPUs (AMD EPYC).", "r²SCAN+SOC single point with band energies, 2 runs (16 atoms, 18 k-points): 34 s (bands at 50 k-points) and 49 s (bands at 79 k-points) on 16 vCPUs (AMD EPYC).", "r²SCAN+SOC single point with band energies, 2 runs (16 atoms, 18 k-points): 77 s (bands at 168 k-points) and 2.5 min (bands at 169 k-points) on 16 vCPUs (Intel Xeon).", "BoltzTraP2, band interpolation and Boltzmann transport, 3 runs (16 atoms, 17 bands): from 11 s to 17 s (both of those: 436 irreducible k-points) on 4 vCPUs (AMD EPYC), summing to 43 s.", "BoltzTraP2, band interpolation and search for valleys (16 atoms, 17 bands, 105 irreducible k-points): 2 s on 4 vCPUs (Intel Xeon).", "Together these used 93 vCPU-minutes."]}}